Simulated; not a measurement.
{"formula": "Cu8Zn2Si", "space_group": "C2/m", "property": "electric field gradients and quadrupole couplings", "method": {"name": "r²SCAN", "program": "dft", "known_error": "In our tests on 74 crystals, 83 quadrupole couplings of various elements lay typically 10% from the measured ones, and within 25% four times in five, though small ones can be far off."}, "notes": ["The gradients are for atoms at rest. Vzz is the tensor's principal value of largest size. A coupling is the size of eQVzz/h, for the isotope's tabulated quadrupole moment Q (Stone, IAEA, INDC(NDS)-0833, 2021). A site's number counts its element's sites in the structure's order."], "caution": "Some of these results are doubtful; see the notes after them.", "structure": {"cell": {"a": 12.946, "b": 3.664, "c": 5.714, "beta": 105.91}, "sites": [["Cu", "4i", 0.0891, 0, 0.4423], ["Cu", "4i", 0.1782, 0, 0.911], ["Cu", "4i", 0.3638, 0, 0.8227], ["Cu", "4i", 0.4573, 0, 0.2732], ["Zn", "4i", 0.2784, 0, 0.3596], ["Si", "2a", 0, 0, 0]], "relaxed_in": "r²SCAN", "starting_structure": "a calculated one from the Alexandria database"}, "values": {"sites": {"Cu1": {"Vzz_1e21_V_per_m2": 1.6, "asymmetry": 0.95, "Vzz_axis": "at 35° to its shortest bond (to Si)", "isotope": "63Cu", "quadrupole_coupling_size_MHz": 8.51, "highest_NQR_line_MHz": 4.85}, "Cu2": {"Vzz_1e21_V_per_m2": -1.3, "asymmetry": 0.85, "Vzz_axis": "along b", "isotope": "63Cu", "quadrupole_coupling_size_MHz": 6.92, "highest_NQR_line_MHz": 3.86}, "Cu3": {"Vzz_1e21_V_per_m2": -2.55, "asymmetry": 0.45, "Vzz_axis": "at 34° to its shortest bond (to Cu)", "isotope": "63Cu", "quadrupole_coupling_size_MHz": 13.5, "highest_NQR_line_MHz": 7.0}, "Cu4": {"Vzz_1e21_V_per_m2": -1.44, "asymmetry": 0.44, "Vzz_axis": "at 61° to its shortest bond (to Zn)", "isotope": "63Cu", "quadrupole_coupling_size_MHz": 7.67, "highest_NQR_line_MHz": 3.96}, "Zn": {"Vzz_1e21_V_per_m2": -0.63, "asymmetry": 0.4, "isotope": "67Zn", "quadrupole_coupling_size_MHz": 1.85, "highest_NQR_line_MHz": 0.54}, "Si": {"Vzz_1e21_V_per_m2": 0.4, "asymmetry": 0.44}}}, "ground_state": {"method": "r²SCAN", "program": "dft", "energy_above_hull_meV_per_atom": 14, "magnetic_order": "none"}, "notes_on_the_results": {"notes": ["At Cu2, a coarser mesh of k-points changes the gradient by 6%.", "By Löwdin's projections, Cu1's d orbitals hold 9.79 electrons, and dxy + dx²−y² − (dxz + dyz)/2 − dz² is +0.02, with z along the axis of Vzz; Cu3's d orbitals hold 9.78 electrons, and dxy + dx²−y² − (dxz + dyz)/2 − dz² is −0.02, with z along the axis of Vzz; Cu4's d orbitals hold 9.77 electrons, and dxy + dx²−y² − (dxz + dyz)/2 − dz² is −0.02, with z along the axis of Vzz. These counts move charge from anions to cations, so they compare only between sites with like neighbours, and to about 0.03 electron. A positive imbalance makes Vzz more positive, but uneven p orbitals, which aren't counted, often outweigh it.", "At Zn and Si, a coarser mesh of k-points may change the gradient by up to a quarter, or by 0.04 × 10²¹ V/m² where it is small.", "Where the asymmetry is near 1, Vzz's sign and axis say little."]}, "run_times": {"this_property": ["r²SCAN single point with electric field gradients, 2 runs (11 atoms): 24 s (800 k-points) and 37 s (1,440 k-points) on 16 vCPUs (AMD EPYC).", "r²SCAN single point (11 atoms, 800 k-points): 27 s on 16 vCPUs (AMD EPYC).", "Together these used 23 vCPU-minutes."]}}